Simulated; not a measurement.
{"formula": "Sr2Pt4Al3Si", "space_group": "P-4m2", "property": "orbital make-up of the electronic states", "method": {"name": "r²SCAN, with Löwdin's projections of the states", "program": "our DFT code", "known_error": "In our tests on 61 crystals, our DFT code and VASP agreed within 0.05 eV on a centre and 1 point on a share nine times in ten, but another choice of orbitals often changes a share by 10 to 60% of itself, and typically moves a centre by 0.1 eV, or by 0.3 for an early metal's d and 0.7 for a metal's p."}, "notes": ["Our DFT code projects the states on free atoms' orbitals, made orthogonal by Löwdin's method, and our own script averages over energy, so counts and shares are approximate.", "A shell's centre is the mean energy of the middle 80% of its filled states, over all its element's atoms, and its marks are the means around their 10% and 90% points. Its count includes its share of the bonds, so a formally empty shell has one too.", "Energies are from the Fermi level, and states are counted down to −12 eV, or −17 for Al 3p and Si 3p. A shell may have gaps between its marks, so its centre is a mean and needn't be a level. Weight in a distant band can pull a mark far out, and the centre too.", "Densities of states are of both spins, and are converged to about 5%, except beside narrow peaks and in dips. Those at the Fermi level are averaged over about 0.1 eV, so beside a steep edge they take in its tail.", "The rest of the states lies in shells that aren't named, such as most elements' outer s, or in no orbital, as between the atoms. Most metals' empty p shells aren't projected on, so their neighbours' counts and shares take in part of that weight.", "The empty d shell of Sr is projected on for the shares, and not for the counts.", "The d shell of Sr is wide enough to take in part of the neighbours' states, so its weight at the Fermi level can be too high.", "These states are calculated without spin–orbit coupling, which would split Pt 5d."], "structure": {"cell": {"a": 4.409, "c": 9.954}, "sites": [["Sr", "2g", 0, 0.5, 0.2491], ["Pt", "1a", 0, 0, 0], ["Pt", "1b", 0.5, 0.5, 0], ["Pt", "2g", 0, 0.5, 0.6212], ["Al", "1c", 0.5, 0.5, 0.5], ["Al", "2g", 0, 0.5, 0.8765], ["Si", "1d", 0, 0, 0.5]], "relaxed_in": "r²SCAN", "starting_structure": "a calculated one from the Alexandria database"}, "values": {"filled_shells": {"Pt 5d": {"electrons_per_atom": 9.1, "centre_eV": -3.83, "lower_mark_eV": -5.4, "upper_mark_eV": -2.3}, "Al 3p": {"electrons_per_atom": 2.2, "centre_eV": -3.4, "lower_mark_eV": -6.7, "upper_mark_eV": -0.5}, "Si 3p": {"electrons_per_atom": 3.0, "centre_eV": -3.49, "lower_mark_eV": -6.6, "upper_mark_eV": -0.4}}, "states_at_the_fermi_level_per_eV_per_atom": 0.46, "mean_states_per_eV_per_atom_in_ranges_from_the_fermi_level": {"−1.5 to 0 eV": 0.38, "−0.3 to 0 eV": 0.5, "0 to 0.3 eV": 0.45, "0 to 1.5 eV": 0.41}, "shares_at_the_fermi_level_percent": {"Al 3p": 26, "Pt 5d": 25, "Sr 4d": 19, "Si 3p": 13, "the rest": 17}, "states_at_the_fermi_level_per_eV_per_atom_of_its_element": {"Sr 4d": 0.45, "Pt 5d": 0.29, "Al 3p": 0.41, "Si 3p": 0.6}}, "ground_state": {"method": "r²SCAN", "program": "our DFT code", "energy_above_hull_meV_per_atom": 60, "magnetic_order": "none"}, "notes_on_the_results": {"notes": ["Within 1.5 eV of the Fermi level the density of states, per eV and atom and averaged over about 0.1 eV, is highest (0.51) at −0.10 eV. Within 1.5 eV of the Fermi level it is lowest (0.25) at −1.30 eV."]}, "run_times": {"this_property": ["Our DFT code, r²SCAN single point with density of states, 2 runs (10 atoms, 256 k-points, 1,575-point k-mesh for the density of states): 26 to 28 s each on 16 vCPUs (AMD EPYC).", "Of these, the runs added for the analysis of the shells (methods run: r²SCAN) used 6.9 vCPU-minutes.", "Of these, the runs added for the analysis of the Fermi level (methods run: r²SCAN) used 7.5 vCPU-minutes.", "A calculation may also rest on runs that weren't added for it."]}}